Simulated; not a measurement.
{"formula": "Tl2Co3ScF12", "space_group": "C2/m", "property": "Bader charges", "method": {"name": "r²SCAN+U (U = 2.3 eV on Co), with Bader's analysis of the density", "program": "our DFT code", "known_error": "In our tests on over 100 crystals, our DFT code's and VASP's mean charges of an element differed by 0.01 e in the median, and by about 0.3 e at most, in perchlorates, where our DFT code's match a calculation with all the electrons."}, "notes": ["A Bader charge is not an oxidation state: in a salt it's usually smaller, and in an alloy it also counts how the atoms share the space.", "Our own script averages the atoms' charges, and gives any maximum of the density on a bond between two like atoms of a non-metal or metalloid to those atoms.", "Electrons between the atoms, as in an electride, count as an atom's unless the density has a maximum there.", "The values leave out spin–orbit coupling.", "The remaining notes are on the crystal's structure and ground state.", "r²SCAN+U can choose the wrong magnetic order, or give one to a crystal that really has none.", "With a U, an order of the d orbitals can distort a crystal far more than it really does."], "caution": "The crystal's structure or ground state is in some doubt; see the notes after the results.", "values": {"mean_charges_e": {"Tl": 0.91, "Co": 1.73, "Sc": 2.25, "F": -0.77}, "mean_basin_volumes_Å3": {"Tl": 34.7, "Co": 8.3, "Sc": 8.1, "F": 15.0}}, "structure": {"cell": {"a": 12.771, "b": 7.331, "c": 7.504, "beta": 124.54}, "sites": [["Tl", "4i", 0.3452, 0, 0.6938], ["Co", "2a", 0, 0, 0], ["Co", "4e", 0.25, 0.25, 0], ["Sc", "2c", 0, 0, 0.5], ["F", "4i", 0.0669, 0, 0.3132], ["F", "4i", 0.3142, 0, 0.0488], ["F", "8j", 0.1216, 0.1966, 0.0621], ["F", "8j", 0.1331, 0.1898, 0.6815]], "relaxed_in": "r²SCAN+U (U = 2.3 eV on Co)", "starting_structure": "a calculated one from the Alexandria database"}, "ground_state": {"method": "r²SCAN+U", "program": "our DFT code", "energy_above_hull_meV_per_atom": 50, "magnetic_order": "ferrimagnetic", "kind_of_order_is_decided_in_this_method": false}, "notes_on_the_results": {"notes": ["The basins leave out 3% of the cell, where the density is under 0.001 electrons per bohr³.", "The remaining notes are on the crystal's structure and ground state.", "The crystal's relaxation moved far from the starting structure.", "The crystal's relaxation began in space group R-3m with 18 atoms in the primitive cell, and didn't keep that symmetry.", "The magnetic order is undecided, since the lowest states are too close to rank with confidence.", "The ground state's Fermi level lies about 0.4 eV above a gap of about 0.5 eV, with 2 electrons between them for every 18 atoms, and about 0.1 eV below a gap of about 2.7 eV, with 1 hole between them for every 18 atoms.", "The crystal comes out as a metal with its U, which suits insulators: a U favours moments, and an order of charges or orbitals that would open a gap can be missed."]}, "run_times": {"this_property": ["Our DFT code, r²SCAN+U single point with Bader charges (18 atoms, 384 k-points, spin-polarised): 3.1 min on 16 vCPUs (Intel Xeon)."]}}